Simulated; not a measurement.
{"formula": "ZnAl2S4", "space_group": "Fd-3m", "property": "point defect", "of": {"defect": "Mg on Al's site"}, "method": {"name": "HSE06 supercell at one k-point, with the atoms held where r²SCAN left them after a search in PBEsol, and corrected for its size", "program": "VASP 6.6.1, with our DFT code for the band gap and the permittivities, and pydefect 0.10.1 for the correction", "known_error": "Only two deep acceptors' levels were checked, which were 0.06 and 0.13 eV deeper than measured; it binds localised holes less deeply than our study in r²SCAN, by up to 2 eV in the widest gaps."}, "notes": ["Charges from +1 to −1 were calculated, in a supercell of 56 atoms whose images lie 10.0 Å apart. There, at one mean-value k-point, away from Γ, VASP relaxed seven defect structures with PBEsol, and then, with r²SCAN, the best at each charge that the defect held. A relaxation stops, often at its first step in the second functional, once it is predicted to gain under 4 meV more in the first or 8 meV in the second, and that gain is counted. One that runs out of steps may have up to 50 meV left. The size correction (after Kumagai and Oba) uses a static permittivity of 10.6.", "Only the nearest neighbours are listed, so longer bonds may be left out.", "The remaining notes are on the crystal's structure and ground state.", "The gap in r²SCAN is typically 20 to 30% too narrow, by our tests."], "caution": "Some of these results are doubtful; see the notes after them.", "values": {"host_band_gap_eV": 3.43, "stable_charges": [0, -1], "further_charges_may_be_stable": true, "transition_levels": [{"charges": "0/-1", "above_valence_band_eV": null, "below_conduction_band_eV": null}]}, "structure": {"origin_choice": 2, "cell": {"a": 10.017}, "sites": [["Zn", "8a", 0.125, 0.125, 0.125], ["Al", "16d", 0.5, 0.5, 0.5], ["S", "32e", 0.2593, 0.2593, 0.2593]], "relaxed_in": "r²SCAN", "starting_structure": "a measured one from the Crystallography Open Database"}, "ground_state": {"method": "r²SCAN", "program": "our DFT code", "energy_above_hull_meV_per_atom": 0, "magnetic_order": "none"}, "notes_on_the_results": {"notes": ["VASP then ran HSE06 on two of the defect's structures and on the perfect cell, with the atoms held. Those are the states that were stable in r²SCAN or might become so, and the hybrid hasn't tested any other charge. The valence-band top is the perfect cell's highest level, moved by r²SCAN's step from its k-point to the true top, and the gap of 3.4 eV is HSE06's by our DFT code.", "As the Fermi level rises through the gap, the defect's charge goes from 0 to −1. (0/−1) isn't settled: at a charge of 0, the study in r²SCAN, with self-interaction taken out, traps its hole, and the hybrid binds it less than that study does, and by under 0.6 eV if at all, on a structure from that study. It isn't known whether the defect can turn positive.", "Counting from the valence-band top, the study from r²SCAN's energies, in the same gap, has (0/−1) at 0.43 eV. That study's energy at a charge of 0 isn't plain r²SCAN's, whose self-interaction tends to spread a carrier. The trapped hole's energy is taken from its orbital, as calculated in the same structure without that carrier.", "At a charge of −1, it has 6 S at 2.51 Å, where Al had 6 S at 2.41 Å.", "With self-interaction taken out, the study in r²SCAN traps a hole 0.43 eV from the valence-band top, at a charge of 0. Methods can differ by half an eV or more on such a carrier, even on one structure.", "These further numbers aren't settled. A state at a charge of 0 isn't counted, since a carrier is bound less than in r²SCAN with its self-interaction taken out. If it is counted, then by HSE06's own states, at 0 and −1, (0/−1) lies 0.19 eV above the valence-band top. The energy of so spread a hole depends on the cell. At its one k-point, the perfect crystal's highest filled level lies 0.09 eV below the valence-band top, and the hole gains up to 0.13 eV by exchange with itself.", "No starting structure put a second hole into the first one's distortion, so a state with two may lie lower than any here, which would deepen its level or add one.", "HSE06 often makes so wide a gap too narrow, by a few tenths of an eV or, in the widest, by over 2 eV, so levels may lie further from one edge or both than is given, and one just inside the true gap may be missed."]}, "run_times": {"this_property": ["Our DFT code, r²SCAN single point (14 atoms, 4×4×4 k-mesh): 5 s on 4 vCPUs (Intel Xeon).", "Our DFT code, HSE06 single point with band energies (14 atoms, 4×4×4 k-mesh, bands at 1 k-point): 45 s on 16 vCPUs (Intel Xeon).", "Our DFT code, r²SCAN single point with band energies (14 atoms, 4×4×4 k-mesh, bands at 4 k-points): 5 s on 4 vCPUs (Intel Xeon).", "Our DFT code, r²SCAN DFPT Γ-point phonons, permittivity and Born charges with their ground state (14 atoms, 4×4×4 k-mesh, further k-points of its own for the field's response): 23 s on 16 vCPUs (Intel Xeon).", "pydefect, finite-size charge corrections, 11 runs: 2 to 3 s each on 4 vCPUs (AMD EPYC), summing to 30 s.", "Its runs, timed or not, include those on the perfect crystal, and the semilocal search for the defect's structures."]}}